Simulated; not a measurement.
{"formula": "CdInPSe", "space_group": "R3m", "property": "point defect", "of": {"defect": "C on P's site"}, "method": {"name": "HSE06 supercell at one k-point, with the atoms held where r²SCAN+rVV10 left them after a search in PBEsol, and corrected for its size", "program": "VASP 6.6.1, with our DFT code for the band gap and the permittivities, and pydefect 0.10.1 for the correction"}, "notes": ["Charges from +1 to −1 were calculated, in a supercell of 48 atoms whose images lie 11.2 Å apart. There, at one mean-value k-point, away from Γ, VASP relaxed ten defect structures with PBEsol, and then, with r²SCAN+rVV10, the best at each charge that the defect held. A relaxation stops, often at its first step in the second functional, once it is predicted to gain under 4 meV more in the first or 8 meV in the second, and that gain is counted. One that runs out of steps may have up to 50 meV left. The size correction (after Kumagai and Oba) uses a static permittivity of 11.3 to 11.4 by axis.", "Only the nearest neighbours are listed, so longer bonds may be left out.", "A shallow level's depth isn't the hybrid's own, since the model takes its mass and permittivity from the study in r²SCAN."], "caution": "Some of these results are doubtful; see the notes after them.", "structure": {"cell": {"a": 4.211, "c": 20.953}, "sites": [["Cd", "3a", 0, 0, 0], ["In", "3a", 0, 0, 0.4903], ["P", "3a", 0, 0, 0.1207], ["Se", "3a", 0, 0, 0.6165]], "relaxed_in": "r²SCAN+rVV10", "starting_structure": "a calculated one, made by putting other elements into a structure from the Materials Project or the Crystallography Open Database and relaxing it with the learned potential PET-OMat"}, "values": {"host_band_gap_eV": 1.36, "stable_charges": [0, -1], "transition_levels": [{"charges": "0/-1", "above_valence_band_eV": 0.05, "below_conduction_band_eV": 1.31, "kind": "shallow acceptor"}]}, "ground_state": {"method": "r²SCAN+rVV10", "program": "our DFT code", "energy_above_hull_meV_per_atom": 18, "magnetic_order": "none"}, "notes_on_the_results": {"notes": ["VASP then ran HSE06 on two of the defect's structures and on the perfect cell, with the atoms held. Those are the states that were stable in r²SCAN or might become so, and the hybrid hasn't tested any other charge. The valence-band top is the perfect cell's highest level, moved by r²SCAN's step from its k-point to the true top, and the gap of 1.4 eV is HSE06's by our DFT code.", "As the Fermi level rises through the gap, the defect's charge goes from 0 to −1. (0/−1) is shallow: no deeper state of its hole was found, and a hydrogen-like model with a calculated band mass of 0.44 free-electron masses binds it by roughly 0.046 eV. No positive state was found to be stable in the gap.", "Counting from the valence-band top, the study from r²SCAN+rVV10's energies, in the same gap, has (0/−1) shallow, about 0.046 eV from the valence-band top by a hydrogen-like model.", "At a charge of −1, it has 3 In at 2.21 Å and 1 Cd at 2.22 Å, where P had 1 Cd at 2.53 Å and 3 In at 2.55 Å.", "In HSE06 some of the charge is in a band at a charge of 0, so that state is left out.", "These further numbers aren't settled. A state at a charge of 0 isn't counted, since some of the charge is in a band. If it is counted, then by HSE06's own states, at 0 and −1, (0/−1) lies 0.20 eV above the valence-band top. The energy of so spread a hole depends on the cell. At its one k-point, the perfect crystal's highest filled level lies 0.13 eV below the valence-band top, and the hole gains up to 0.10 eV by exchange with itself.", "The remaining notes are on the crystal's structure and ground state.", "At its size, the gap in r²SCAN+rVV10 is typically 20 to 40% too narrow, by our tests, and can be under half the real one."], "on_the_method": {"known_error": "Only two deep acceptors' levels were checked, which were 0.06 and 0.13 eV deeper than measured."}}, "run_times": {"this_property": ["Our DFT code, r²SCAN single point, 2 runs (4 atoms): 6 s (108 k-points) and 8 s (392 k-points) on 4 vCPUs (AMD EPYC).", "Our DFT code, r²SCAN single point with band energies, 5 runs (4 atoms): from 7 s (242 k-points, bands at 12 k-points) to 17 s (242 k-points, bands at 150 k-points) on 4 vCPUs (AMD EPYC), summing to 50 s.", "Our DFT code, HSE06 single point with band energies (4 atoms, 196 k-points, bands at 1 k-point): 36 s on 16 vCPUs (AMD EPYC).", "Our DFT code, r²SCAN DFPT Γ-point phonons, permittivity and Born charges with their ground state (4 atoms, 242 k-points, 1,323-point k-mesh for the density and further k-points of its own for the field's response): 41 s on 16 vCPUs (AMD EPYC).", "pydefect, finite-size charge corrections, 10 runs: 2 to 3 s each on 4 vCPUs, summing to 25 s.", "Its runs, timed or not, include those on the perfect crystal, and the semilocal search for the defect's structures."]}}